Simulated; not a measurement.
{"formula": "CsKMnI4", "space_group": "P2_1/m", "property": "band gap", "method": {"name": "HSE06, without phonons or spin–orbit coupling, but for the values that name the coupling", "program": "dft"}, "notes": ["Whether the gap is direct is judged in the zone of the magnetic cell, which is twice as large as the crystal's primitive cell and folds its bands.", "Excitations within a partly filled d shell can absorb light far below this gap.", "That is with the moments along c, and is only an estimate, since a magnet's band edges may be other states in the two methods.", "The remaining notes are on the crystal's structure and ground state.", "r²SCAN+U+rVV10 can choose the wrong magnetic order, or give one to a crystal that really has none."], "caution": "The crystal's structure or ground state is in some doubt; see the notes after the results.", "values": {"band_gap_eV": 4.47, "gap_type": "direct", "least_direct_gap_eV": 4.47, "band_gap_with_spin_orbit_eV": 4.28, "sizes_of_the_largest_moments_within_atomic_spheres_μB": {"Mn": 4.49}}, "structure": {"cell": {"a": 7.731, "b": 8.147, "c": 10.423, "beta": 109.5}, "sites": [["Cs", "2e", 0.2424, 0.25, 0.4327], ["K", "2e", 0.2784, 0.25, 0.9488], ["Mn", "2e", 0.7095, 0.25, 0.809], ["I", "2e", 0.8989, 0.25, 0.6325], ["I", "2e", 0.9136, 0.25, 0.075], ["I", "4f", 0.4756, 0.5087, 0.7577]], "relaxed_in": "r²SCAN+U+rVV10 (U = 1.7 eV on Mn)", "starting_structure": "a calculated one from the Alexandria database"}, "ground_state": {"method": "r²SCAN+U+rVV10", "program": "dft", "energy_above_hull_meV_per_atom": 20, "band_gap_eV": 3.81, "band_gap_with_spin_orbit_eV": 3.62, "magnetic_order": "antiferromagnetic"}, "notes_on_the_results": {"notes": ["The gap with spin–orbit coupling is HSE06's, less the 0.19 eV that the coupling takes from the gap in r²SCAN+U+rVV10 on this structure.", "The remaining notes are on the crystal's structure and ground state.", "The ground state's band edges weren't searched for again with spin–orbit coupling, so its gap with that may be too wide."], "on_the_method": {"known_error": "We have no test on such salts of divalent manganese, and in our tests on ten ionic halides without moments, to which it gave 4 to 6 eV, HSE06 was 1.1 to 2.6 eV narrower than the measured band gap."}}, "run_times": {"this_property": ["HSE06 single point with band energies (28 atoms, 5 k-points, bands at 8 k-points, spin-polarised): 2.4 min on 32 vCPUs (Intel Xeon)."]}}